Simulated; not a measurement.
{"formula": "Ag5AuF6", "space_group": "C2/m", "property": "phonon spectrum", "method": {"name": "harmonic phonons by finite displacements in r²SCAN", "program": "Our DFT code for the forces and phonopy 4.13 for the interpolation, with our own scripts for the force constants and sums", "known_error": "In our tests of r²SCAN, 11 of 136 crystals with a measured structure had an imaginary mode, and in 7 crystals whose lowest mode was at 20i to 73i cm⁻¹, VASP's lay within 9 cm⁻¹ of it."}, "notes": ["The force constants are from frozen waves at 6 distinct wavevectors, on a superlattice that is at least 11 Å across.", "The LO–TO splitting is from Born charges and ε∞ found by perturbation theory in our DFT code with r²SCAN.", "The optical frequencies at Γ are without the shift of the longitudinal modes.", "The zone's boundary is listed only where a wave doubles the cell.", "The dispersion's lines are in the reciprocal axes of the conventional cell, and run from Γ up to the wave that doubles the primitive cell. A point with * is interpolated, which is least sure for the lowest branches, and can make a real mode imaginary. At ζ = 0 the longitudinal modes have their shift for that direction.", "A negative frequency is an imaginary one.", "Wavevectors q are in the reciprocal axes of the conventional cell. After ≡ comes the shortest equivalent one.", "The values leave out spin–orbit coupling.", "The remaining notes are on the crystal's structure and ground state.", "r²SCAN puts Cu's and Ag's filled d levels too high, so such a compound's gap is typically 1 to 2 eV too narrow, and can close."], "caution": "Some of these results are doubtful; see the notes after them.", "structure": {"cell": {"a": 6.181, "b": 10.077, "c": 5.788, "beta": 95.71}, "sites": [["Ag", "2a", 0, 0, 0], ["Ag", "4g", 0, 0.3627, 0], ["Ag", "4h", 0, 0.2139, 0.5], ["Au", "2d", 0, 0.5, 0.5], ["F", "4i", 0.2139, 0, 0.6352], ["F", "8j", 0.1969, 0.1761, 0.194]], "relaxed_in": "r²SCAN", "starting_structure": "a calculated one from the Alexandria database"}, "values": {"has_imaginary_modes": true, "most_imaginary_frequency_cm-1": -52, "most_imaginary_at": "q = (1, 0, 0) ≡ (0, 1, 0)", "highest_frequency_cm-1": 507, "optical_frequencies_at_gamma_cm-1": [-35, -32, 13, 26, 38, 48, 58, 62, 74, 75, 81, 94, 109, 122, 123, 128, 129, 142, 167, 171, 182, 190, 200, 205, 212, 216, 232, 271, 301, 313, 333, 441, 484], "highest_longitudinal_frequency_at_gamma_cm-1": 507, "frequencies_at_zone_boundary_cm-1": {"q = (1, 0, 0) ≡ (0, 1, 0)": [-52, -29, -12, 19, 21, 30, 45, 46, 58, 62, 68, 78, 85, 85, 91, 94, 111, 113, 121, 135, 140, 167, 175, 184, 196, 198, 209, 213, 235, 238, 289, 306, 309, 335, 443, 484], "q = (1/2, 1/2, 0)": [-37, -16, 26, 28, 37, 41, 48, 50, 58, 60, 64, 66, 75, 83, 94, 97, 105, 114, 117, 132, 138, 168, 183, 192, 197, 197, 208, 222, 227, 232, 292, 309, 310, 328, 436, 503], "q = (1/2, 1/2, 1/2)": [-35, -25, -7, 17, 36, 38, 44, 48, 49, 53, 59, 65, 75, 80, 93, 101, 105, 108, 125, 135, 151, 168, 177, 183, 195, 201, 208, 210, 236, 242, 288, 297, 321, 324, 434, 497], "q = (1, 0, 1/2) ≡ (0, 1, 1/2)": [-32, -23, 32, 33, 34, 34, 44, 51, 59, 63, 67, 68, 75, 78, 92, 112, 115, 115, 121, 123, 140, 168, 177, 187, 193, 204, 208, 212, 225, 237, 294, 306, 308, 316, 442, 487], "q = (0, 0, 1/2)": [-22, -9, 11, 15, 28, 38, 41, 42, 44, 48, 55, 60, 83, 89, 93, 102, 103, 108, 116, 123, 131, 187, 190, 192, 194, 195, 203, 215, 232, 236, 304, 306, 313, 321, 441, 489]}, "dispersion_cm-1": {"(ζ, 0, 0)": {"ζ = 0": [-35, -32, 0, 0, 0, 16, 26, 37, 50, 59, 66, 74, 80, 81, 94, 109, 122, 123, 128, 132, 142, 167, 179, 182, 190, 200, 212, 216, 228, 232, 271, 301, 333, 337, 441, 504], "ζ = 1/2*": [-34, 17, 21, 32, 33, 34, 41, 43, 57, 60, 66, 70, 78, 78, 91, 98, 109, 112, 114, 130, 138, 171, 183, 190, 195, 205, 205, 223, 227, 233, 296, 306, 309, 327, 436, 504], "ζ = 1": [-52, -29, -12, 19, 21, 30, 45, 46, 58, 62, 68, 78, 85, 85, 91, 94, 111, 113, 121, 135, 140, 167, 175, 184, 196, 198, 209, 213, 235, 238, 289, 306, 309, 335, 443, 484]}, "(0, ζ, 0)": {"ζ = 0": [-35, -32, 0, 0, 0, 13, 26, 40, 48, 59, 63, 75, 75, 81, 94, 116, 122, 123, 128, 129, 142, 171, 175, 182, 190, 200, 205, 212, 232, 236, 301, 310, 313, 333, 441, 484], "ζ = 1/2*": [-48, -24, -7, 7, 17, 40, 46, 50, 57, 58, 62, 63, 75, 77, 95, 106, 115, 123, 125, 131, 141, 170, 173, 187, 191, 199, 209, 211, 233, 237, 295, 308, 311, 334, 442, 484], "ζ = 1": [-52, -29, -12, 19, 21, 30, 45, 46, 58, 62, 68, 78, 85, 85, 91, 94, 111, 113, 121, 135, 140, 167, 175, 184, 196, 198, 209, 213, 235, 238, 289, 306, 309, 335, 443, 484]}, "(0, 0, ζ)": {"ζ = 0": [-35, -32, 0, 0, 0, 24, 26, 37, 51, 59, 64, 74, 75, 81, 94, 109, 122, 123, 128, 136, 142, 167, 182, 187, 192, 200, 212, 216, 220, 232, 271, 301, 332, 333, 441, 487], "ζ = 1/4*": [-27, -25, -5, 15, 27, 31, 34, 47, 48, 56, 61, 63, 66, 83, 92, 108, 118, 121, 123, 124, 130, 179, 188, 189, 192, 197, 208, 217, 228, 232, 281, 305, 326, 328, 441, 488], "ζ = 1/2": [-22, -9, 11, 15, 28, 38, 41, 42, 44, 48, 55, 60, 83, 89, 93, 102, 103, 108, 116, 123, 131, 187, 190, 192, 194, 195, 203, 215, 232, 236, 304, 306, 313, 321, 441, 489]}}, "density_of_states": {"bin_width_cm-1": 40, "percent_of_modes": [11, 20, 13, 8, 12, 12, 1, 8, 3, 0, 2, 1, 3], "percent_imaginary": 5.9}, "mean_frequency_cm-1": null, "zero_point_energy_meV_per_atom": null, "vibrational_entropy_J_per_K_mol_atoms": null, "isochoric_heat_capacity_J_per_K_mol_atoms": null}, "ground_state": {"method": "r²SCAN", "program": "our DFT code", "energy_above_hull_meV_per_atom": 44, "magnetic_order": "none"}, "notes_on_the_results": {"notes": ["There are imaginary modes at 6 of the 6 wavevectors that were calculated. The lowest calculated mode is 52i cm⁻¹ at the zone-boundary point q = (1, 0, 0) ≡ (0, 1, 0). It has 71% of its kinetic energy on Ag, 17% on F and 12% on Au. Ag moves furthest. So the crystal would distort at 0 K, unless zero-point motion prevents it. Heat can make such a structure stable, which harmonic phonons can't show.", "The sums over the modes don't count as values, since they need every mode to be real. With every imaginary mode, which is 5.9% of all, taken as a real one of the same size, the sums over the zone give a mean frequency of 151 cm⁻¹, a zero-point energy of 28.1 meV per atom, and at 298 K an entropy of 42.6 and a heat capacity of 23.4 J/(K·mol of atoms). The lowest gap in the spectrum runs from 151 to 162 cm⁻¹."]}, "run_times": {"this_property": ["Our DFT code, r²SCAN single point, 99 runs: from 13 s (12 atoms, 288 k-points) to 86 s (24 atoms, 144 k-points) on 16 vCPUs, summing to 57 min.", "Our DFT code, r²SCAN DFPT permittivity and Born charges with their ground state (12 atoms, 120 k-points, further k-points of its own for the field's response): 61 s on 16 vCPUs (AMD EPYC).", "phonopy, phonon spectrum and thermal properties from given force constants (12 atoms): 3 s on 4 vCPUs (AMD EPYC).", "phonopy, phonon density of states from given force constants (12 atoms): 2 s on 4 vCPUs (AMD EPYC).", "phonopy, phonon dispersion from given force constants (12 atoms): 1 s on 4 vCPUs (AMD EPYC).", "Together these used 16 vCPU-hours."]}}